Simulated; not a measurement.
{"formula": "PdTeO3", "space_group": "C2/m", "property": "refractive index and optical absorption", "method": {"name": "r²SCAN+rVV10 by independent particles, moved to HSE06's gap, without excitons, local fields, phonons or spin–orbit coupling", "program": "dft", "known_error": "In our tests on 54 crystals with direct gaps over 1.2 eV, it missed the refractive index measured below the gap by 3% on average, while Abbe numbers were about a quarter too high, and absorption near the edge was often only half the measured."}, "notes": ["If this gap lies between the filled and the empty d levels of Pd, excitations within that shell can absorb light far below it.", "The onsets share the error of HSE06's gap. We have no test on such crystals, and in our tests on nine compounds of Pd, Pt or Ir without moments, none an oxide, fluoride or chloride, HSE06 missed the measured gap by 0.3 eV on average, either way.", "Coordinates of k are in the reciprocal axes of the conventional cell.", "The remaining notes are on the crystal's structure and ground state.", "In our tests on compounds of Rh, Ir, Pd, Pt or Au with oxygen or a halogen, the gap in r²SCAN+rVV10 was typically 30 to 50% narrower than HSE06's, which may itself be too wide."], "caution": "Some of these results are doubtful; see the notes after them.", "values": {"refractive_index_at_long_wavelengths": 2.53, "electronic_permittivity": 6.41, "refractive_index_at_589_nm": 2.71, "refractive_index_at_589_nm_by_polarisation": {"at 5° from c": 2.54, "nearly perpendicular to the bc plane": 2.74, "along b": 2.84}, "birefringence_at_long_wavelengths": 0.277, "birefringence_at_589_nm": 0.303, "abbe_number": null, "onset_of_direct_absorption_at_1_per_μm_eV": 2.93, "onset_above_band_gap_eV": 0.39, "onset_of_direct_absorption_at_10_per_μm_eV": 3.15, "direct_absorption_at_589_nm_per_μm": 0, "efficiency_of_an_ideal_solar_cell_0.5_μm_thick_by_direct_absorption_percent": 4.9}, "structure": {"cell": {"a": 8.46, "b": 6.987, "c": 5.931, "beta": 130.11}, "sites": [["Pd", "4e", 0.25, 0.25, 0], ["Te", "4i", 0.2496, 0, 0.5001], ["O", "4i", 0.2911, 0, 0.2092], ["O", "8j", 0.0527, 0.2038, 0.3116]], "relaxed_in": "r²SCAN+rVV10", "starting_structure": "a calculated one from the Alexandria database"}, "ground_state": {"method": "r²SCAN+rVV10", "program": "dft", "energy_above_hull_meV_per_atom": 75, "magnetic_order": "none"}, "notes_on_the_results": {"notes": ["Every transition is moved up by 1.41 eV, which makes the least direct gap 2.81 eV, as in HSE06. The band gap in HSE06 is 2.54 eV, and without phonons nothing is absorbed between the two.", "The transition across r²SCAN+rVV10's least direct gap, at a point near k = (0, 0.9, 0), is forbidden or nearly so: its Kane energy 2|p|²/m is under 0.01 eV. The first transition at that point whose mean Kane energy is 1 eV or more lies 2.37 eV higher.", "Some polarisation reaches 1 per μm at 2.85 eV, and at 3.03 eV all of them do, a spread of 0.18 eV. The first polarisation lies at 5° from c and the last at 57° from c, 62° apart.", "Up to 10 eV, the mean ε₂, smoothed by 0.1 eV, has peaks of 5.9 at 3.7 eV and 8.1 at 5.8 eV.", "The mean index rises by 0.1815 from 656 to 486 nm, for an Abbe number of 9.4, which doesn't count, since with phonons the crystal would absorb some of that light across its indirect gap.", "Sunlight (AM1.5G) offers 5.7 mA/cm² above the band gap of 2.54 eV, of which a film 500 nm thick on a mirror, with no reflection at its front, absorbs 2.4 by direct transitions. With only the radiative loss of a perfect absorber with that gap, a film's efficiency would be 4.9%. That is as uncertain as the absorption near the edge.", "The shift exceeds the gap that it corrects, so the strength of the absorption near the edge is uncertain. If p, d or f levels of Te form a band edge, spin–orbit coupling mixes them, which can brighten a weak or forbidden transition, though not one that parity forbids, and can shrink the spread between polarisations."]}, "run_times": {"this_property": ["HSE06 single point with band energies (10 atoms, 5×5×5 k-mesh, bands at 11 k-points): 20 s on 16 vCPUs (AMD EPYC).", "r²SCAN+rVV10 single point with independent-particle optics (10 atoms, 5×5×5 k-mesh, 92 bands, k·p interpolation between the k-points): 46 s on 4 vCPUs (AMD EPYC).", "r²SCAN+rVV10 single point with independent-particle optics (10 atoms, 5×5×5 k-mesh, 1 k-point for the optics, 24 empty bands): 20 s on 4 vCPUs (AMD EPYC).", "Together these used 9.7 vCPU-minutes."]}}